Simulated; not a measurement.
{"formula": "NiSi2", "space_group": "Fm-3m", "property": "orbital make-up of the electronic states", "method": {"name": "r²SCAN, with Löwdin's projections of the states", "program": "our DFT code", "known_error": "In our tests on 61 crystals, our DFT code and VASP agreed within 0.05 eV on a centre and 1 point on a share nine times in ten, but another choice of orbitals often changes a share by 10 to 60% of itself, and typically moves a centre by 0.1 eV, or by 0.3 for an early metal's d and 0.7 for a metal's p."}, "notes": ["Our DFT code projects the states on free atoms' orbitals, made orthogonal by Löwdin's method, and our own script averages over energy, so counts and shares are approximate.", "A shell's centre is the mean energy of the middle 80% of its filled states, over all its element's atoms, and its marks are the means around their 10% and 90% points. Its count includes its share of the bonds, so a formally empty shell has one too.", "Energies are from the Fermi level, and states are counted down to −12 eV, or −17 for Si 3p. A shell may have gaps between its marks, so its centre is a mean and needn't be a level. Weight in a distant band can pull a mark far out, and the centre too.", "Densities of states are of both spins, and are converged to about 5%, except beside narrow peaks and in dips. Those at the Fermi level are averaged over about 0.1 eV, so beside a steep edge they take in its tail.", "The rest of the states lies in shells that aren't named, such as most elements' outer s, or in no orbital, as between the atoms. Most metals' empty p shells aren't projected on, so their neighbours' counts and shares take in part of that weight."], "values": {"filled_shells": {"Ni 3d": {"electrons_per_atom": 8.8, "centre_eV": -4.0, "lower_mark_eV": -5.9, "upper_mark_eV": -2.5}, "Si 3p": {"electrons_per_atom": 2.8, "centre_eV": -5.48, "lower_mark_eV": -10.4, "upper_mark_eV": -1.8}}, "states_at_the_fermi_level_per_eV_per_atom": 0.27, "mean_states_per_eV_per_atom_in_ranges_from_the_fermi_level": {"−1.5 to 0 eV": 0.18, "−0.3 to 0 eV": 0.25, "0 to 0.3 eV": 0.29, "0 to 1.5 eV": 0.39}, "shares_at_the_fermi_level_percent": {"Ni 3d": 38, "Si 3p": 24, "the rest": 38}, "states_at_the_fermi_level_per_eV_per_atom_of_its_element": {"Ni 3d": 0.31, "Si 3p": 0.097}}, "structure": {"cell": {"a": 5.384}, "sites": [["Ni", "4a", 0, 0, 0], ["Si", "8c", 0.25, 0.25, 0.25]], "relaxed_in": "r²SCAN", "starting_structure": "a measured one from the Crystallography Open Database"}, "ground_state": {"method": "r²SCAN", "program": "our DFT code", "energy_above_hull_meV_per_atom": 0, "magnetic_order": "none"}, "notes_on_the_results": {"notes": ["Within 1.5 eV of the Fermi level the density of states, per eV and atom and averaged over about 0.1 eV, is highest (0.50) at +1.15 eV. Within 1.5 eV of the Fermi level it is lowest (0.11) at −0.50 eV."]}, "run_times": {"this_property": ["Our DFT code, r²SCAN single point with density of states (3 atoms, 11×11×11 k-mesh, 21×21×21 k-mesh for the density of states): 3 s on 4 vCPUs (AMD EPYC)."]}}